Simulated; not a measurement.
{"formula": "PbCdSnCl6", "space_group": "P4_2nm", "property": "relaxed structure and formation energy", "method": {"name": "r²SCAN+rVV10", "program": "dft"}, "notes": ["A learned potential took the relaxation's first steps, and DFT finished it. No distortion of lower symmetry was looked for, except any that an order of spins or orbitals brings, so the crystal may be unstable against one.", "The values with spin–orbit coupling rest on a further run, with no atom moved. All the others leave it out. In our tests on four compounds of Pb, formation energies lay 0.12 eV per atom below measured enthalpies on average without the coupling, and 0.03 below with it.", "The hull is built from a list of measured and predicted phases of these elements, in the same method. Most of those were relaxed by a learned potential and then loosely by DFT, which in a few left the potential's cell as it was.", "Without spin–orbit coupling, which lowers free atoms of Tl, Pb, Bi and Po, the cohesive energy is too high.", "A label such as Cl1 counts that element's sites, in the structure's order.", "The formation energy is relative to fcc Pb, hcp Cd, grey Sn and Cl₂ molecules.", "Our list of phases has no other structure of this formula, so none was compared.", "Without spin–orbit coupling, the gap in r²SCAN+rVV10 of a halide of Tl or Pb is typically about 10% too narrow.", "With spin–orbit coupling a gap in r²SCAN+rVV10 is usually too narrow, so it needn't be nearer the real one than the gap without."], "values": {"formation_energy_eV_per_atom": -1.301, "energy_above_hull_meV_per_atom": 70, "cohesive_energy_eV_per_atom": 3.05, "band_gap_eV": 2.98, "gap_is_direct": false, "least_direct_gap_eV": 3.02, "density_g_per_cm3": 4.06, "volume_Å3_per_atom": 29.62, "magnetic_order": "none", "formation_energy_with_spin_orbit_eV_per_atom": -1.261, "band_gap_with_spin_orbit_eV": 2.63, "least_direct_gap_with_spin_orbit_eV": 2.66, "dimensions_of_bonding": 3, "is_polar": true, "nearest_neighbours_Å": {"Cd–Cl": 2.63, "Sn–Cl": 2.82, "Pb–Cl": 2.87}, "neighbours": {"Pb": "6 Cl (2 at 2.87, 2 at 2.88 and 2 at 2.89 Å) [PbCl₆ octahedron, angles 76 to 99°]", "Cd": "6 Cl (4 at 2.63 and 2 at 2.64 Å) [CdCl₆ octahedron, angles 82 to 96°]", "Sn": "6 Cl (4 at 2.82 and 2 at 2.85 Å) [SnCl₆ octahedron, angles 76 to 99°]", "Cl1": "1 Cd at 2.63 Å, 1 Sn at 2.82 Å and 1 Pb at 2.87 Å", "Cl2": "1 Cd at 2.63 Å, 1 Sn at 2.82 Å and 1 Pb at 2.88 Å", "Cl3": "1 Cd at 2.64 Å, 1 Sn at 2.85 Å and 1 Pb at 2.89 Å"}, "lowest_mixture_of_other_formulas": [{"formula": "CdCl2", "space_group": "R-3m", "share_of_atoms": 0.333, "formation_energy_eV_per_atom": -1.429, "structure_is_from": "the Materials Project"}, {"formula": "PbCl2", "space_group": "Pnma", "share_of_atoms": 0.333, "formation_energy_eV_per_atom": -1.464, "structure_is_from": "the Materials Project"}, {"formula": "SnCl2", "space_group": "Pnma", "share_of_atoms": 0.333, "formation_energy_eV_per_atom": -1.218, "structure_is_from": "the Materials Project"}], "energy_above_that_mixture_meV_per_atom": 70}, "structure": {"cell": {"a": 6.506, "c": 12.598}, "sites": [["Pb", "2a", 0, 0, 0], ["Cd", "2a", 0, 0, 0.3334], ["Sn", "2a", 0, 0, 0.6677], ["Cl", "4c", 0.1885, 0.1885, 0.4908], ["Cl", "4c", 0.1937, 0.1937, 0.1798], ["Cl", "4c", 0.2131, 0.2131, 0.8315]], "relaxed_in": "r²SCAN+rVV10", "before_relaxation": {"source": "a calculated one from the Alexandria database", "space_group": "P4_2nm", "cell": {"a": 6.605, "c": 12.777}, "sites": [["Pb", "2a", 0, 0, 0], ["Cd", "2a", 0, 0, 0.3335], ["Sn", "2a", 0, 0, 0.6676], ["Cl", "4c", 0.1878, 0.1878, 0.4917], ["Cl", "4c", 0.1927, 0.1927, 0.1789], ["Cl", "4c", 0.2113, 0.2113, 0.8314]]}}, "notes_on_the_results": {"notes": ["Through its 6 Cl, Pb shares edges with 1 Cd and 1 Sn, and corners with 4 Cd and 4 Sn. Through its 6 Cl, Cd shares edges with 1 Pb and 1 Sn, and corners with 4 Pb and 4 Sn. Through its 6 Cl, Sn shares edges with 1 Pb and 1 Cd, and corners with 4 Pb and 4 Cd.", "No moments survive from a start with parallel spins.", "The band gap is indirect, from a point near k = (0.17, 0.17, 0) to a point near k = (0.29, 0.29, 0.08). At their nearest, the two edges' k-points lie 0.16 Å⁻¹ apart. The least direct gap lies at a point near k = (0.25, 0.25, 0). Here k is in the reciprocal axes of the conventional cell."], "on_the_method": {"known_error": "On compounds with a large volume per atom in our tests, it missed measured formation enthalpies by 0.06 eV per atom and volumes by 1.7% on average. Its competing phases and elements may have used any of our builds. Put on one zero, their energies agreed within 0.13 meV per atom in nine of ten, but about one magnetic run in fifty ended in another state."}}, "run_times": {"relaxation_and_ground_state": ["The learned potential PET-MAD, first guess at the structure, which DFT may not use (18 atoms): 12 s on 4 vCPUs (AMD EPYC).", "r²SCAN+rVV10 single point, 3 runs (18 atoms): from 13 s (18 k-points) to 36 s (64 k-points) on 4 vCPUs (Intel Xeon), summing to 75 s.", "r²SCAN+rVV10 relaxation (18 atoms, 16 k-points, 4 steps): 29 s on 4 vCPUs (Intel Xeon).", "r²SCAN+rVV10 single point with band energies, 2 runs (18 atoms, 16 k-points): 20 s (bands at 32 k-points) and 24 s (bands at 25 k-points) on 16 vCPUs (Intel Xeon).", "r²SCAN+rVV10 single point with band energies (18 atoms, 16 k-points, bands at 11 k-points): 30 s on 4 vCPUs (Intel Xeon).", "r²SCAN+rVV10+SOC single point with band energies, 2 runs (18 atoms, 18 k-points): 26 s (bands at 13 k-points) and 38 s (with a search for the band edges over many further k-points) on 16 vCPUs (Intel Xeon).", "Together these used 39 vCPU-minutes."]}}